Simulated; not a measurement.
{"formula": "Ag5In2F12", "space_group": "C2/m", "property": "effective masses", "method": {"name": "r²SCAN without spin–orbit coupling or phonons, as the bare bands' conductivity masses, averaged over each edge's carriers at 300 K", "program": "The DFT code and BoltzTraP2 26.3.1", "known_error": "We have no test on magnets or on bands as narrow as its electrons', whose masses depend strongly on the functional, and whose real carriers often hop as small polarons."}, "notes": ["A carrier's mass is the harmonic mean over directions.", "The distance to the next band is the least at one k-point, among the states within 0.1 eV of the edge.", "The masses are averaged over magnetic domains.", "Spin–orbit coupling on its heavy atoms can change the masses markedly.", "The moments are held in their order, which a real crystal may have lost at 300 K. Another order, even of nearly the same energy, can halve or double a heavy mass.", "Values are capped at 50 mₑ. A heavier mass is only rough, and the interpolation's noise can make it far too light.", "The remaining notes are on the crystal's structure and ground state.", "r²SCAN can choose the wrong magnetic order, or give one to a crystal that really has none."], "caution": "Some of these results are doubtful; see the notes after them.", "structure": {"cell": {"a": 10.137, "b": 6.574, "c": 8.71, "beta": 91.14}, "sites": [["Ag", "2a", 0, 0, 0], ["Ag", "4i", 0.3254, 0, 0.1218], ["Ag", "4i", 0.2513, 0, 0.8105], ["In", "4h", 0, 0.2463, 0.5], ["F", "4i", 0.1087, 0, 0.4132], ["F", "4i", 0.395, 0, 0.5866], ["F", "8j", 0.1281, 0.2361, 0.0799], ["F", "8j", 0.117, 0.2467, 0.6931]], "relaxed_in": "r²SCAN", "starting_structure": "a calculated one from the Alexandria database"}, "values": {"electron_mass_mₑ": 4.3, "electron_masses_by_direction_mₑ": {"along b": 1.4, "at 4° from the normal to the bc plane": "over 50", "at 4° from c": "over 50"}, "electron_density_of_states_mass_mₑ": 8.7, "effective_density_of_conduction_states_at_300_K_per_cm3": 6.5e+20, "distance_to_the_next_conduction_band_of_its_spin_eV": 0.65, "hole_mass_mₑ": 2.0, "hole_masses_by_direction_mₑ": {"along b": 0.68, "at 10° from the normal to the bc plane": 34, "at 10° from c": "over 50"}, "hole_density_of_states_mass_mₑ": 6.9, "effective_density_of_valence_states_at_300_K_per_cm3": 4.6e+20, "distance_to_the_next_valence_band_of_its_spin_eV": 0.25}, "ground_state": {"method": "r²SCAN", "program": "dft", "energy_above_hull_meV_per_atom": 61, "magnetic_order": "antiferromagnetic"}, "notes_on_the_results": {"notes": ["Electrons: 1.44 mₑ along b, 110 at 4° from the normal to the bc plane and 890 at 4° from c, with a harmonic mean of 4.26. Their density-of-states mass, with all bands and valleys, is 8.71 mₑ. At the edge's own wavevector, the next band of its spin lies 2.37 eV higher. Among the states within 0.1 eV of the edge, that vertical distance falls to about 0.65 eV.", "Holes: 0.68 mₑ along b, 33.6 at 10° from the normal to the bc plane and 140 at 10° from c, with a harmonic mean of 1.99. Their density-of-states mass, with all bands and valleys, is 6.92 mₑ. At the edge's own wavevector, the next band of its spin lies 0.41 eV lower. Among the states within 0.1 eV of the edge, that vertical distance falls to about 0.25 eV.", "The gap of these bands, 0.53 eV, is well under HSE06's, 1.68, so their edges may be other states than the real ones, or have other shapes.", "The magnetic cell is twice as large as the crystal's primitive cell. That folds the bands, so the next band can be the same one, brought from another wavevector.", "The remaining notes are on the crystal's structure and ground state.", "The crystal's relaxation moved far from the starting structure.", "Without a U, the gap in r²SCAN of a compound with moments on an open d shell can be several times too narrow."]}, "run_times": {"this_property": ["r²SCAN single point with band energies, 9 runs (38 atoms, 72 k-points, spin-polarised): from 71 s (bands at 52 k-points) to 2.8 min (bands at 160 k-points) on 16 vCPUs (AMD EPYC), summing to 21 min.", "BoltzTraP2, band interpolation and Boltzmann transport (38 atoms, 16 bands, 587 irreducible k-points): 10 s on 4 vCPUs (Intel Xeon).", "Together these used 5.5 vCPU-hours."]}}